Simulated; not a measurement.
{"formula": "Sr2I3Br", "space_group": "C2/m", "property": "relaxed structure and formation energy", "method": {"name": "r²SCAN+rVV10", "program": "our DFT code"}, "notes": ["A learned potential took the relaxation's first steps, and DFT finished it. No distortion of lower symmetry was looked for, except any that an order of spins or orbitals brings, so the crystal may be unstable against one.", "The values with spin–orbit coupling rest on a further run, with no atom moved. All the others leave it out. In our tests on six compounds, our DFT code and VASP differed by 0.01 eV per atom on average in the coupling's effect on the formation energy.", "The hull is built from a list of measured and predicted phases of these elements, in the same method. Most of those were relaxed by a learned potential and then loosely by DFT, which in a few left the potential's cell as it was.", "A label such as Sr1 counts that element's sites, in the structure's order.", "Our list of phases has no other structure of this formula, so none was compared.", "The gap of a halide in r²SCAN+rVV10 is typically 25 to 35% too narrow, by our tests.", "With spin–orbit coupling a gap in r²SCAN+rVV10 is usually too narrow, so it needn't be nearer the real one than the gap without."], "structure": {"cell": {"a": 18.447, "b": 4.862, "c": 12.352, "beta": 116.01}, "sites": [["Sr", "4i", 0.112, 0, 0.4258], ["Sr", "4i", 0.357, 0, 0.1696], ["I", "4i", 0.1577, 0, 0.0188], ["I", "4i", 0.2796, 0, 0.3857], ["I", "4i", 0.4471, 0, 0.7732], ["Br", "4i", 0.0734, 0, 0.6546]], "relaxed_in": "r²SCAN+rVV10", "before_relaxation": {"source": "a calculated one from the Alexandria database", "space_group": "C2/m", "cell": {"a": 18.836, "b": 4.974, "c": 12.786, "beta": 117.13}, "sites": [["Sr", "4i", 0.113, 0, 0.4315], ["Sr", "4i", 0.3564, 0, 0.1735], ["I", "4i", 0.159, 0, 0.0095], ["I", "4i", 0.2775, 0, 0.3854], ["I", "4i", 0.4488, 0, 0.7607], ["Br", "4i", 0.0753, 0, 0.6537]]}}, "values": {"formation_energy_eV_per_atom": -2.054, "energy_above_hull_meV_per_atom": 25, "cohesive_energy_eV_per_atom": 3.68, "band_gap_eV": 4.23, "gap_is_direct": false, "least_direct_gap_eV": 4.3, "density_g_per_cm3": 4.24, "volume_Å3_per_atom": 41.49, "magnetic_order": "none", "formation_energy_with_spin_orbit_eV_per_atom": -2.04, "band_gap_with_spin_orbit_eV": 3.98, "least_direct_gap_with_spin_orbit_eV": 4.05, "dimensions_of_bonding": 3, "is_polar": false, "nearest_neighbours_Å": {"Sr–Br": 3.12, "Sr–I": 3.28}, "neighbours": {"Sr1": "2 Br at 3.12 and 3.20 Å and 5 I (2 at 3.28, 1 at 3.34 and 2 at 3.35 Å)", "Sr2": "2 Br at 3.13 Å and 5 I at 3.29 to 3.54 Å", "I1": "3 Sr (2 at 3.29 and 1 at 3.31 Å)", "I2": "4 Sr (1 at 3.34, 2 at 3.35 and 1 at 3.54 Å)", "I3": "3 Sr (2 at 3.28 and 1 at 3.36 Å)", "Br": "4 Sr (1 at 3.12, 2 at 3.13 and 1 at 3.20 Å)"}, "lowest_mixture_of_other_formulas": [{"formula": "SrI2", "space_group": "Pnma", "share_of_atoms": 0.5, "formation_energy_eV_per_atom": -1.944, "structure_is_from": "the Materials Project"}, {"formula": "SrIBr", "space_group": "Pnma", "share_of_atoms": 0.5, "formation_energy_eV_per_atom": -2.214, "structure_is_from": "our own calculations"}], "energy_above_that_mixture_meV_per_atom": 25}, "notes_on_the_results": {"notes": ["Through its 5 I and 2 Br, Sr1 shares edges with 9 Sr, and a corner with 1 Sr. Through its 5 I and 2 Br, Sr2 shares edges with 8 Sr, and a corner with 1 Sr.", "The formation energy is relative to fcc Sr (ferromagnetic in r²SCAN+rVV10, unlike the real metal; the moments lower that metal by about 8 meV per Sr atom), solid I₂ and solid Br₂.", "No moments survive from a start with parallel spins.", "The band gap is indirect, from Γ to the zone-boundary point k = (1, 0, 0). The least direct gap lies at Γ. Here k is in the reciprocal axes of the conventional cell."], "on_the_method": {"known_error": "On compounds with a large volume per atom in our tests, it missed measured formation enthalpies by 0.06 eV per atom and volumes by 1.7% on average. Its competing phases and elements may have used any of our builds. Put on one zero, their energies agreed within 0.13 meV per atom in nine of ten, but about one magnetic run in fifty ended in another state."}}, "run_times": {"relaxation_and_ground_state": ["The learned potential PET-MAD, first guess at the structure, which DFT may not use (12 atoms): 12 s on 4 vCPUs (AMD EPYC).", "Our DFT code, r²SCAN+rVV10 single point, 2 runs (12 atoms): 9 s (16 k-points) and 19 s (24 k-points, spin-polarised) on 4 vCPUs (AMD EPYC).", "Our DFT code, r²SCAN+rVV10 relaxation, 2 runs (12 atoms): 12 s (24 k-points, 7 steps) and 13 s (96 k-points, 2 steps) on 16 vCPUs.", "Our DFT code, r²SCAN+rVV10 single point with band energies, 2 runs (12 atoms, 24 k-points): 11 s (bands at 43 k-points) and 13 s (bands at 61 k-points) on 16 vCPUs (AMD EPYC).", "Our DFT code, r²SCAN+rVV10 single point with band energies (12 atoms, 24 k-points, bands at 11 k-points): 17 s on 4 vCPUs (AMD EPYC).", "Our DFT code, r²SCAN+rVV10+SOC single point with band energies, 2 runs (12 atoms, 16 k-points): 11 s (bands at 10 k-points) and 24 s (with a search for the band edges over many further k-points) on 16 vCPUs.", "Together these used 26 vCPU-minutes."]}}